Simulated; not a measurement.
{"formula": "MnTiO3", "space_group": "R-3", "property": "relaxed structure and ground state", "method": {"name": "B3LYP", "program": "dft", "in_general": "The crystal is relaxed with density functional theory in a plane-wave PAW code, using B3LYP, a hybrid functional that was fitted to molecules, with a fifth of exact exchange, with spin. DFT starts from a learned potential's guess (PET-MAD or PET-OMat) where that lies near the starting structure, and from the starting structure too where the guess goes far. A few collinear magnetic orders are tried wherever a moment survives, and the relaxation keeps the starting symmetry unless such an order lowers it. All this is at 0 K, for perfectly ordered crystals, without zero-point energy, spin–orbit coupling, a Hubbard U or long-range dispersion forces. Here r²SCAN relaxes each crystal first and searches its magnetic orders. B3LYP then relaxes it again on a coarser k-mesh, and its energy is corrected to the usual mesh by the change that r²SCAN shows between the two. In HSE06, where we tested it, that leaves an error of about 2 meV per atom in an insulator, and up to 20 in a metal. Where both functionals give a crystal no moments and a gap of over 0.15 eV, and r²SCAN shows that the coarser mesh displaces its structure, that is corrected in the same way."}, "values": {"volume_Å3_per_atom": 11.09, "density_g_per_cm3": 4.52, "band_gap_eV": 3.85, "least_direct_gap_eV": 3.91, "magnetic_order": "antiferromagnetic", "net_spin_moment_μB_per_formula_unit": 0.0, "largest_atomic_spin_moment_μB": 4.16}, "structure": {"cell": {"a": 5.157, "c": 14.444}, "sites": [["Mn", "6c", 0, 0, 0.141], ["Ti", "6c", 0, 0, 0.3533], ["O", "18f", 0.0125, 0.376, 0.9232]], "relaxed_in": "B3LYP", "starting_structure": "a measured one from the Crystallography Open Database", "before_relaxation": {"space_group": "R-3", "cell": {"a": 5.139, "c": 14.286}, "sites": [["Mn", "6c", 0, 0, 0.1398], ["Ti", "6c", 0, 0, 0.3522], ["O", "18f", 0.0133, 0.3759, 0.9241]]}}, "measured": ["Measured at an unlisted temperature: a = 5.139 Å and c = 14.286 Å (Liferovich and Mitchell, Physics and Chemistry of Minerals, 2005; COD 9007384). The relaxed volume is 1.8% larger. In the measured cell, the relaxed fractional coordinates put every atom within 0.02 Å of its measured place."], "notes_on_the_results": {"notes": ["Relaxed MnTiO₃: space group R-3, 10 atoms in the primitive cell, 11.09 Å³ per atom, 4.52 g/cm³", "Neighbours: Mn has 6 O (3 at 2.12 and 3 at 2.30 Å) [MnO₆ octahedron, angles 73 to 102°]. Ti has 6 O (3 at 1.87 and 3 at 2.11 Å) [TiO₆ octahedron, uneven bonds, angles 81 to 102°]. O has 2 Ti at 1.87 and 2.11 Å and 2 Mn at 2.12 and 2.30 Å. The shortest Ti–Ti distance is 3.03 Å, Mn–Ti 3.07 Å and Mn–Mn 3.07 Å.", "Formation energy: −2.891 eV per atom, from antiferromagnetic δ-Mn (space group Im-3m, not its usual form), hcp Ti (space group P6_3/mmc) and O₂ molecules.", "Magnetism: antiferromagnetic, with no net moment. Spins are opposed in all of the Mn–Mn pairs at 3.07 Å and in all at 4.07 Å. The spins form alternating (012) layers, 1.7 to 2.1 Å apart. The moments within atomic spheres, whose radii are about 0.4 of each atom's shortest bond and so grow with it, are Mn ±4.16 μB. r²SCAN searched the magnetic orders from eight collinear starts, and its best with opposed spins was then relaxed in B3LYP, as were parallel spins. In B3LYP it lies 40 meV per Mn below them. In r²SCAN itself, the best order with opposed spins lies 46 meV per Mn below parallel spins.", "r²SCAN had relaxed the crystal to 10.74 Å³ per atom.", "Band gap (B3LYP): 3.85 eV, indirect, from a point near k = (0.45, −0.05, 0.78) to a point near k = (0.09, 0.4, 0.65). The least direct gap is 3.91 eV, at a point near k = (0.1, 0.39, 0.27). On this structure r²SCAN's gap is 2.18 eV, and its least direct gap is 2.25 eV. Here k is in the reciprocal axes of the conventional cell."]}, "run_times": {"this_calculation": ["r²SCAN single point, 13 runs (spin-polarised): from 5 s (10 atoms, 4×4×4 k-mesh, light settings) to 24 s (20 atoms, 32 k-points, light settings) on 4 vCPUs, summing to 2.7 min.", "r²SCAN single point, 2 runs (10 atoms, 432 k-points, spin-polarised): 9 to 15 s each on 16 vCPUs.", "r²SCAN relaxation, 2 runs (10 atoms, 98 k-points, spin-polarised): 24 s (7 steps) and 38 s (8 steps) on 16 vCPUs (Intel Xeon).", "B3LYP single point, 4 runs (10 atoms, 4×4×4 k-mesh, spin-polarised): 31 to 47 s each on 16 vCPUs, summing to 2.4 min.", "PBEsol+U single point, 2 runs (10 atoms, 25 k-points, spin-polarised): 2 to 3 s each on 4 vCPUs (AMD EPYC).", "B3LYP relaxation, 2 runs (10 atoms, 4×4×4 k-mesh, spin-polarised, 8 steps): 2.5 to 3.2 min each on 16 vCPUs (AMD EPYC).", "r²SCAN single point with band energies, 3 runs (10 atoms, 7×7×7 k-mesh, spin-polarised): from 11 s (bands at 92 k-points) to 21 s (bands at 15 k-points) on 16 vCPUs, summing to 44 s.", "B3LYP single point with band energies (10 atoms, 4×4×4 k-mesh, bands at 3 k-points, spin-polarised): 34 s on 16 vCPUs (AMD EPYC).", "Together these used 3.1 vCPU-hours."]}}